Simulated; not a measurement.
{"formula": "CaSn", "space_group": "Cmcm", "property": "phonon spectrum", "method": {"name": "harmonic phonons by finite displacements in r²SCAN", "program": "The DFT code for the forces and phonopy 4.13 for the interpolation, with our own scripts for the force constants and sums", "known_error": "In our tests on crystals that r²SCAN makes metals without moments, the entropy at 298 K was typically 2% from the measured one and at worst 13% too low (13 crystals), the highest optical frequency at Γ, without any longitudinal shift, typically 4% and at worst 14% (14), and the zone's boundary wasn't tested."}, "notes": ["The force constants are from frozen waves at 12 distinct wavevectors, on a superlattice that is at least 13 Å across.", "The electrons are smeared by 0.15 eV, which weakens any anomaly that comes from the Fermi surface.", "The sums over the modes are given whether or not the crystal survives to each temperature, and leave out anharmonicity, thermal expansion and the electrons' part.", "The k-points can move a metal's low modes far: in our tests a denser mesh raised one by half in one metal, and made a large imaginary one real in another.", "An instability that the Fermi surface causes between the calculated wavevectors could be missed, as could a weak one to a uniform strain.", "The Debye temperature is that of a Debye spectrum with the same mean frequency, and can lie far from the usual one, which rests on the sound waves.", "The dispersion's lines are in the reciprocal axes of the conventional cell, and run from Γ up to the wave that doubles the primitive cell. A point with * is interpolated, which is least sure for the lowest branches, and can make a real mode imaginary.", "Wavevectors q are in the reciprocal axes of the conventional cell. After ≡ comes the shortest equivalent one.", "The values leave out spin–orbit coupling."], "values": {"has_imaginary_modes": false, "highest_frequency_cm-1": 184, "optical_frequencies_at_gamma_cm-1": [49, 125, 138, 142, 143, 170, 172, 175, 181], "frequencies_at_zone_boundary_cm-1": {"q = (1, 0, 0) ≡ (0, 1, 0)": [36, 42, 55, 80, 120, 141, 142, 147, 159, 166, 174, 183], "q = (1/2, 1/2, 0)": [56, 74, 89, 95, 121, 131, 145, 148, 150, 151, 169, 170], "q = (1, 0, 1/2) ≡ (0, 1, 1/2)": [66, 66, 79, 79, 129, 129, 145, 145, 156, 156, 184, 184], "q = (1/2, 1/2, 1/2)": [67, 67, 79, 79, 115, 115, 145, 145, 168, 168, 178, 178], "q = (0, 0, 1/2)": [77, 77, 80, 80, 119, 119, 152, 152, 153, 153, 170, 170]}, "dispersion_cm-1": {"(ζ, 0, 0)": {"ζ = 0": [0, 0, 0, 49, 125, 138, 143, 143, 171, 172, 175, 181], "ζ = 1/4*": [35, 45, 65, 70, 134, 134, 138, 139, 167, 168, 169, 175], "ζ = 1/2": [57, 74, 90, 93, 129, 130, 133, 149, 150, 163, 164, 170], "ζ = 3/4*": [56, 68, 69, 78, 131, 137, 138, 143, 159, 164, 166, 177], "ζ = 1": [36, 42, 55, 80, 120, 141, 142, 147, 159, 166, 174, 183]}, "(0, ζ, 0)": {"ζ = 0": [0, 0, 0, 49, 125, 138, 143, 143, 171, 172, 175, 181], "ζ = 1/4*": [13, 16, 30, 51, 124, 133, 144, 147, 167, 175, 176, 179], "ζ = 1/2": [25, 30, 53, 56, 121, 128, 145, 151, 163, 173, 174, 180], "ζ = 3/4*": [33, 39, 55, 74, 120, 132, 147, 150, 160, 167, 174, 183], "ζ = 1": [36, 42, 55, 80, 120, 141, 142, 147, 159, 166, 174, 183]}, "(0, 0, ζ)": {"ζ = 0": [0, 0, 0, 49, 125, 138, 143, 143, 171, 172, 175, 181], "ζ = 1/8*": [18, 26, 39, 57, 125, 134, 144, 146, 168, 170, 173, 179], "ζ = 1/4*": [38, 51, 70, 71, 124, 125, 144, 152, 161, 164, 169, 176], "ζ = 3/8*": [60, 70, 80, 85, 117, 123, 147, 155, 155, 157, 167, 172], "ζ = 1/2": [77, 77, 80, 80, 119, 119, 152, 152, 153, 153, 170, 170]}}, "density_of_states": {"bin_width_cm-1": 10, "percent_of_modes": [0, 0, 0, 1, 2, 5, 8, 8, 8, 1, 0, 4, 9, 9, 9, 8, 11, 15, 1]}, "mean_frequency_cm-1": 124, "mean_frequency_by_element_cm-1": {"Ca": 147, "Sn": 100}, "debye_temperature_of_the_mean_frequency_K": 237, "widest_gap_cm-1": 18, "branch_groups": [{"branches": 4, "range_cm-1": [0, 95], "kinetic_energy_percent": {"Sn": 90, "Ca": 10}}, {"branches": 8, "range_cm-1": [113, 184], "kinetic_energy_percent": {"Ca": 70, "Sn": 30}}], "zero_point_energy_meV_per_atom": 23.0, "vibrational_free_energy_meV_per_atom": {"50 K": 22, "100 K": 17, "200 K": -8, "298 K": -45, "600 K": -200, "1000 K": -467}, "vibrational_entropy_J_per_K_mol_atoms": {"50 K": 5.5, "100 K": 15.9, "200 K": 30.7, "298 K": 40.2, "600 K": 57.4, "1000 K": 70.0}, "isochoric_heat_capacity_J_per_K_mol_atoms": {"50 K": 10.4, "100 K": 19.0, "200 K": 23.2, "298 K": 24.1, "600 K": 24.7, "1000 K": 24.9}, "isochoric_specific_heat_at_298_K_J_per_g_K": 0.304, "mean_on_site_force_constant_N_per_m": {"Ca": 53, "Sn": 81}, "rms_displacement_along_one_axis_at_298_K_Å": {"Ca": 0.111, "Sn": 0.105}, "rms_displacement_along_one_axis_at_0_K_Å": {"Ca": 0.056, "Sn": 0.041}, "rms_displacement_by_axis_at_298_K_Å": {"Ca": {"a": 0.11, "b": 0.109, "c": 0.113}, "Sn": {"a": 0.112, "b": 0.105, "c": 0.098}}}, "measured": ["Measured: standard entropy 70.7 J/(mol K) (298 K)."], "structure": {"cell": {"a": 4.818, "b": 11.522, "c": 4.37}, "sites": [["Ca", "4c", 0, 0.1335, 0.25], ["Sn", "4c", 0, 0.4155, 0.25]], "relaxed_in": "r²SCAN", "starting_structure": "a calculated one from the Materials Project"}, "ground_state": {"method": "r²SCAN", "program": "dft", "energy_above_hull_meV_per_atom": 0, "magnetic_order": "none"}, "notes_on_the_results": {"notes": ["The zone's boundary is listed only where a wave doubles the cell. The softest mode there has 82% of its kinetic energy on Sn and 18% on Ca, and moves the atoms mostly along a. Sn moves furthest."]}, "run_times": {"this_property": ["r²SCAN single point (4 atoms, 1,536 k-points): 16 s on 4 vCPUs (AMD EPYC).", "r²SCAN single point, 42 runs: from 20 s (4 atoms, 1,536 k-points) to 1.7 min (16 atoms, 384 k-points) on 16 vCPUs (AMD EPYC), summing to 44 min.", "phonopy, phonon spectrum and thermal properties from given force constants (4 atoms): 1 s on 4 vCPUs (AMD EPYC).", "phonopy, phonon density of states from given force constants (4 atoms): 1 s on 4 vCPUs (AMD EPYC).", "phonopy, phonon dispersion from given force constants (4 atoms): 2 s on 4 vCPUs (AMD EPYC).", "Together these used 12 vCPU-hours."]}}